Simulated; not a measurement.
{"formula": "Sc6IrTe2", "space_group": "P-62m", "property": "phonon-limited electrical resistivity", "method": {"name": "An attempt at harmonic phonons and their coupling to each spin's electrons by linear response in PBEsol, without spin–orbit coupling", "program": "dft", "known_error": "It leaves out magnons and disorder of the spins, and in our tests it gave 0.24 to 0.79 times the measured resistivities of seven magnets that are ordered at 300 K, and Fe's current a polarisation of 21%, against 77% measured in a film (arXiv:2412.20531)."}, "notes": ["It's in PBEsol since we don't run r²SCAN's linear response on magnets."], "caution": "The crystal's structure or ground state is in some doubt; see the notes after the results.", "structure": {"cell": {"a": 7.748, "c": 3.832}, "sites": [["Sc", "3f", 0.3873, 0, 0], ["Sc", "3g", 0.7597, 0, 0.5], ["Ir", "1a", 0, 0, 0], ["Te", "2d", "1/3", "2/3", 0.5]], "relaxed_in": "r²SCAN", "starting_structure": "a calculated one from the Materials Cloud three-dimensional crystals database, as copied in the data set Massive Atomic Diversity"}, "values": {"resistivity_300K_microohm_cm": null}, "ground_state": {"method": "r²SCAN", "program": "dft", "energy_above_hull_meV_per_atom": 8, "magnetic_order": "ferromagnetic", "kind_of_order_is_decided_in_this_method": false}, "notes_on_the_results": {"notes": ["No value is given. PBEsol loses its moments, so the response would be of another state than the ground state's. Either state may be the real one.", "The remaining notes are on the crystal's structure and ground state.", "The magnetic order is undecided, since the lowest states are too close to rank with confidence. DFT often gives a metal weak moments that the real one lacks, so this one's may not be real."]}, "run_times": {"this_property": ["PBEsol single point, 3 runs (9 atoms): from 15 s (54 k-points, spin-polarised) to 35 s (637 k-points, spin-polarised) on 4 vCPUs (AMD EPYC), summing to 69 s.", "PBEsol relaxation (9 atoms, 250 k-points, 6 steps): 21 s on 4 vCPUs (AMD EPYC).", "Together these used 6.0 vCPU-minutes."]}}